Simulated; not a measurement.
{"formula": "PbMoO3(SeO3)", "space_group": "P-1", "property": "refractive index and optical absorption", "method": {"name": "r²SCAN by independent particles, moved to HSE06's gap, without excitons, local fields, phonons or spin–orbit coupling", "program": "dft", "known_error": "In our tests on 54 crystals with direct gaps over 1.2 eV, it missed the refractive index measured below the gap by 3% on average, while Abbe numbers were about a quarter too high, and absorption near the edge was often only half the measured."}, "notes": ["If p, d or f levels of Pb form a band edge, spin–orbit coupling mixes them, which can brighten a weak or forbidden transition, though not one that parity forbids, and can shrink the spread between polarisations.", "The onsets share the error of HSE06's gap. In our tests on 25 oxides of early transition metals to which it gave 2 to 4 eV, HSE06 missed the measured gap, mostly an edge of absorption, by 0.4 eV on average, and was usually too wide.", "Coordinates of k are in the reciprocal axes of the conventional cell.", "The remaining notes are on the crystal's structure and ground state.", "The gap in r²SCAN is typically 20 to 30% too narrow, by our tests."], "structure": {"cell": {"a": 6.907, "b": 7.248, "c": 10.938, "alpha": 99.59, "beta": 100.19, "gamma": 90.06}, "sites": [["Pb", "2i", 0.1565, 0.2069, 0.344], ["Pb", "2i", 0.2551, 0.3623, 0.0105], ["Mo", "2i", 0.3402, 0.058, 0.7043], ["Mo", "2i", 0.3357, 0.554, 0.6966], ["Se", "2i", 0.1132, 0.6908, 0.2825], ["Se", "2i", 0.2097, 0.8587, 0.9662], ["O", "2i", 0.0173, 0.1111, 0.692], ["O", "2i", 0.0246, 0.478, 0.6772], ["O", "2i", 0.0296, 0.1761, 0.1079], ["O", "2i", 0.0665, 0.6317, 0.1217], ["O", "2i", 0.2359, 0.7893, 0.676], ["O", "2i", 0.2932, 0.031, 0.8947], ["O", "2i", 0.3151, 0.6592, 0.9012], ["O", "2i", 0.3074, 0.0622, 0.5462], ["O", "2i", 0.3255, 0.4511, 0.5434], ["O", "2i", 0.3612, 0.3161, 0.7701], ["O", "2i", 0.4122, 0.3872, 0.2557], ["O", "2i", 0.415, -0.0015, 0.2595]], "relaxed_in": "r²SCAN", "starting_structure": "a measured one from the Crystallography Open Database"}, "values": {"refractive_index_at_long_wavelengths": 2.2, "electronic_permittivity": 4.85, "refractive_index_at_589_nm": 2.3, "refractive_index_at_589_nm_by_polarisation": {"at 34° from c": 2.21, "at 51° from a": 2.31, "at 24° from b": 2.37}, "birefringence_at_long_wavelengths": 0.129, "birefringence_at_589_nm": 0.156, "abbe_number": 16, "onset_of_direct_absorption_at_1_per_μm_eV": 3.31, "onset_above_band_gap_eV": 0.18, "onset_of_direct_absorption_at_10_per_μm_eV": 3.78, "direct_absorption_at_589_nm_per_μm": 0, "efficiency_of_an_ideal_solar_cell_0.5_μm_thick_by_direct_absorption_percent": 2.0}, "ground_state": {"method": "r²SCAN", "program": "dft", "energy_above_hull_meV_per_atom": 0, "magnetic_order": "none"}, "notes_on_the_results": {"notes": ["Every transition is moved up by 0.82 eV, which makes the least direct gap 3.31 eV, as in HSE06. The band gap in HSE06 is 3.14 eV, and without phonons nothing is absorbed between the two.", "The transition across r²SCAN's least direct gap, at a point near k = (0, 0.4, −0.25), is weak: its Kane energy 2|p|²/m is 0.46 eV, as a mean over polarisations. That is summed over the 2 transitions within about 0.03 eV of the lowest. The first transition at that point whose mean Kane energy is 1 eV or more lies 1.38 eV higher.", "Some polarisation reaches 1 per μm at 3.31 eV, and at 3.51 eV all of them do, a spread of 0.20 eV. The first polarisation lies nearly perpendicular to the bc plane and the last at 39° from c, 88° apart.", "Up to 10 eV, the mean ε₂, smoothed by 0.1 eV, has peaks of 5.7 at 5.9 eV and 5.7 at 7.5 eV.", "Sunlight (AM1.5G) offers 1.2 mA/cm² above the band gap of 3.14 eV, of which a film 500 nm thick on a mirror, with no reflection at its front, absorbs 0.8 by direct transitions. With only the radiative loss of a perfect absorber with that gap, a film's efficiency would be 2.0%.", "Spin–orbit coupling, which is left out, narrows the band gap by 0.05 eV, but hardly changes the least direct one."]}, "run_times": {"this_property": ["HSE06 single point with band energies (36 atoms, 24 k-points, bands at 5 k-points): 49 s on 32 vCPUs (AMD EPYC).", "r²SCAN single point with independent-particle optics (36 atoms, 36 k-points, 18-point k-mesh for the optics, 292 bands, k·p interpolation between the k-points): 63 s on 16 vCPUs (AMD EPYC).", "r²SCAN single point with independent-particle optics (36 atoms, 36 k-points, 1 k-point for the optics, 72 empty bands): 30 s on 16 vCPUs (AMD EPYC).", "Together these used 51 vCPU-minutes."]}}